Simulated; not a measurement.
{"fragment": "CH3C(CH3)N", "formula": "C3H6N", "face": "Al₃Ta(110)", "about": "Part of a network of reactions for the thermal atomic layer deposition of Al3Ta on itself. The slab was cut from the crystal at rev-vdW-DF2's lattice (a = 3.846, c = 8.550 Å), and is 8.1 Å thick, with its lowest 57% of atoms held and Al outermost. In rev-vdW-DF2 it had the lowest surface energy of 23 endings of 9 low-index faces that aren't polar, each in its smallest cell, at chemical potentials midway between those of the film's equilibria with its two neighbouring solids. In rev-vdW-DF2's tests of this slab with Cl, CO and an adatom, a finer k-mesh than the energies' moved an energy of adsorption by up to 0.01 eV (0.7%), a wider cell (where the site was the same) by 0.01 eV (0.6%), and more held layers by 0.04 eV (2.3%), where the percentages are of those energies' mean size.", "method": "Plane-wave PAW DFT. rev-vdW-DF2 made the structures and vibrations, from starts that learned potentials proposed, and r²SCAN+rVV10, optB88-vdW and RPBE are single points on those structures. optB88-vdW is close kin to rev-vdW-DF2, so their agreement shows little, and RPBE has no dispersion, so it binds large fragments too weakly. A star marks what is adsorbed. Each fragment is alone in its cell on a clean face, where a film that grows is crowded and rough. Energies are electronic, with no zero-point energy unless they say so. The slab is Al66Ta18, with its lowest 48 atoms held, in a cell of 1.40 nm² by 25 Å, with a dipole correction. Its k-mesh is 2×2 shifted for structures and 3×3 for energies, which are extrapolated from a Gaussian smearing of 0.2 eV. Each energy had a search for lower electronic states. rev-vdW-DF2's also tested for a magnet, and the other methods have spin only where it found one. Free molecules and solids were relaxed in rev-vdW-DF2 too, in cells and meshes of their own, and each method has one cutoff for them and the slab. Atoms count as bonded within 1.22 times the sum of their covalent radii plus 0.1 Å, and hollows of different stacking aren't told apart. Wavenumbers are with the slab held still, so by the reduced mass the stretch of a bond to one of its atoms is too low, by up to about half where that atom is much the lighter.", "search": "The learned potential PET-MAD relaxed 112 starts, which were made by docking it at random sites. It then tried 64 changes to the lowest. Another learned potential relaxed 144 more starts. DFT relaxed 4 of the proposed structures.", "known_errors": ["Against 9 binding energies of H, O and small molecules on Ru, Rh and Ir, derived from measurements, the mean absolute error was 0.33 eV (29% of the mean size) in rev-vdW-DF2, 0.49 (43%) in r²SCAN+rVV10, 0.33 (29%) in optB88-vdW and 0.29 (25%) in RPBE. In rev-vdW-DF2, all of them were too strong. RPBE's error is mostly that of NH₃ and two alkanes, which it binds too weakly or not at all. In rev-vdW-DF2, 7 differences between them of over 0.2 eV (0.61 on average) were 25% off, and 100% had the right sign. So rev-vdW-DF2 missed our pass mark (0.2 eV and 25%, with differences under 50% off and 85% right in sign). Trends between faces are barely tested. No measured case had a halogen, a precursor or a large ligand, or was on Mo or a compound.", "A random 75 early fragments were searched again, about three times as hard and from another seed. In rev-vdW-DF2 that found a state over 0.1 eV lower (3% of a mean formation energy) in 6 of them, by at most 0.8 eV. The larger ones among them had had about 50 to 65 starts on PET-MAD, where later ones have 112."], "formation_energy_eV": {"reaction": "3 CH4(g) + NH3(g) → CH3C(CH3)N* + 4.5 H2(g)", "rev-vdW-DF2": 1.63, "r²SCAN+rVV10": 2.0, "optB88-vdW": 1.49, "RPBE": 2.61, "range": "1.12 eV, 58% of their mean size (0.51 eV without RPBE)", "signs": "agree"}, "in_rev-vdW-DF2": {"bonded": "N to 2 Al", "bonds_to_the_slab_Å": {"N10–Al(s)": [1.94, 1.94]}, "own_bonds_Å": {"C1–C5": 1.5, "C5–C6": 1.5, "C5–N10": 1.29}, "bader_charge_e": -0.99, "bader_charges_e": {"C1": 0.01, "C5": 0.67, "C6": 0.0, "N10": -1.76}, "work_function_eV": {"clean": 4.01, "with_it": 3.48}, "largest_move_of_a_slab_atom_Å": 0.11, "wavenumbers_cm-1": "16 61 80 86 96 213 248 263 432 476 623 827 896 916 1053 1061 1220 1346 1350 1405 1415 1419 1430 1588 2919 2925 2976 2981 3015 3015", "poses_and_their_eV_above_it_on_the_structures_mesh": [["N to 2 Al", 0.0], ["C to 1 Al; N to 2 Al and 1 Ta", 0.58]], "structure_Å": "C1 0.00 0.00 3.52; H2 -0.89 -0.08 2.88; H3 -0.03 -0.81 4.27; H4 -0.05 0.95 4.08; C5 1.27 -0.07 2.73; C6 2.55 -0.01 3.51; H7 3.41 0.20 2.85; H8 2.72 -0.97 4.01; H9 2.51 0.76 4.29; N10 1.26 -0.21 1.44; Al(s) -0.12 -0.42 0.10; Al(s) 2.65 -0.42 0.10"}, "run_times": ["a search for a fragment's poses with the learned potential PET-MAD (94 atoms): 480 s on 16 vCPUs (AMD EPYC).", "relaxations with a learned potential, and not DFT (94 atoms): 41 s on one shared H100.", "rev-vdW-DF2 relaxation of a slab, 5 runs (84 to 94 atoms): 35 to 676 s each on 16 vCPUs (AMD EPYC, Intel Xeon).", "rev-vdW-DF2 single point on a slab, with a search for lower electronic states, 3 runs (84 to 94 atoms): 18 to 498 s each on 16 vCPUs (AMD EPYC, Intel Xeon).", "r²SCAN+rVV10 single point on a slab, with a search for lower electronic states, 2 runs (84 to 94 atoms): 126 to 178 s each on 16 vCPUs (AMD EPYC).", "optB88-vdW single point on a slab, with a search for lower electronic states, 2 runs (84 to 94 atoms): 29 to 60 s each on 16 vCPUs (AMD EPYC).", "RPBE single point on a slab, with a search for lower electronic states, 2 runs (84 to 94 atoms): 28 to 39 s each on 16 vCPUs (AMD EPYC).", "rev-vdW-DF2 force constants of an adsorbate by finite differences in the DFT code, 2 runs (94 atoms): 452 to 713 s each on 16 vCPUs (AMD EPYC, Intel Xeon)."]}